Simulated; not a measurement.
{"formula": "Ba2NH", "space_group": "R-3m", "property": "surface energy and band edges", "of": {"face": "(0 0 0 1)", "termination": "half a plane of H, with Ba at 1.95 Å beneath it as cut"}, "method": {"name": "r²SCAN on a slab, with HSE06 for the band edges that are marked so", "program": "dft", "known_error": "In our tests on ten faces, ionisation energies were on average 0.4 eV off in HSE06 and 0.8 in r²SCAN, and up to 1.1 and 1.7 too low (MgO), and seven faces' affinities 0.3 and 0.4 eV off on average, and up to 0.9 and 1.2; the surface energy is untested."}, "notes": ["The band edges are the crystal's own, and leave out the face's states in the gap.", "The cut leaves half of one plane on each side, and a face that ends in a whole plane can have very different values.", "The cut breaks 21.6 Ba–H (3.03 Å) bonds per nm², for the two new faces together.", "The slab is bare and stoichiometric. A learned potential (PET-OMat) chose its cut and starting positions, from which r²SCAN relaxed it, with its middle held. A reconstruction may have been missed.", "The remaining notes are on the crystal's structure and ground state.", "A real form can lie above another if it is made at high pressure or temperature. DFT can also misrank two forms, as r²SCAN puts rutile above anatase, and hcp Co above bcc.", "The gap in r²SCAN is typically 20 to 30% too narrow, by our tests."], "structure": {"cell": {"a": 4.008, "c": 20.714}, "sites": [["Ba", "6c", 0, 0, 0.2609], ["N", "3a", 0, 0, 0], ["H", "3b", 0, 0, 0.5]], "relaxed_in": "r²SCAN", "starting_structure": "a measured one from the Crystallography Open Database", "slab": {"atoms": 24, "thickness_A": 20.7, "surface_cell": {"a": 4.01, "b": 6.94, "gamma": 90.0}}}, "values": {"surface_energy_J_per_m2": 0.48, "ionisation_energy_eV": 3.57, "electron_affinity_eV": 2.22, "ionisation_energy_hse06_eV": 3.91, "electron_affinity_hse06_eV": 1.93, "gap_at_face_eV": 1.22, "filled_surface_states_above_valence_top_eV": 0.13, "tensile_surface_stress_averaged_over_directions_N_per_m": -0.3, "outer_atoms_move_out_from_slab_middle_A": {"H": -0.5}}, "ground_state": {"method": "r²SCAN", "program": "dft", "energy_above_hull_meV_per_atom": 13, "magnetic_order": "none"}, "notes_on_the_results": {"notes": ["The remaining notes are on the crystal's structure and ground state.", "The crystal lies 13 meV per atom above another structure of this formula, one from OQMD in space group P-3m1."]}, "run_times": {"this_property": ["The learned potential PET-OMat, first guess at the structure, which DFT may not use (4 atoms): 8 s on 4 vCPUs (AMD EPYC).", "The learned potential PET-OMat, screening and relaxations of candidate slabs, 3 runs (at most 128 atoms): from 23 s (1 face) to 2.2 min (13 faces) on 16 vCPUs, summing to 3.4 min.", "r²SCAN relaxation in a fixed cell, 6 runs (cell with vacuum): from 9 s (20 atoms, 8 k-points, 6 steps) to 57 s (56 atoms, 12 k-points, 4 steps) on 16 vCPUs, summing to 2.2 min.", "r²SCAN single point, 9 runs: from 8 s (4 atoms, 135 k-points) to 43 s (28 atoms, 15 k-points, cell with vacuum) on 4 vCPUs (Intel Xeon), summing to 3.1 min.", "r²SCAN single point, 3 runs (cell with vacuum): from 21 s (40 atoms, 8 k-points) to 31 s (56 atoms, 14 k-points) on 16 vCPUs (Intel Xeon), summing to 75 s.", "r²SCAN single point with band energies, 3 runs (cell with vacuum): from 19 s (24 atoms, 15 k-points, bands at 26 k-points) to 73 s (56 atoms, 14 k-points, bands at 21 k-points) on 16 vCPUs (Intel Xeon), summing to 2.0 min.", "r²SCAN single point with band energies, 2 runs (4 atoms, bands at 1 k-point): 5 s (196 k-points) and 5 s (75 k-points) on 4 vCPUs (Intel Xeon).", "HSE06 single point with band energies (4 atoms, 196 k-points, bands at 5 k-points): 13 s on 16 vCPUs (AMD EPYC).", "HSE06 single point, 3 runs (cell with vacuum): from 16 s (16 atoms, 6 k-points) to 2.8 min (40 atoms, 8 k-points) on 16 vCPUs (Intel Xeon), summing to 3.7 min.", "Together these used 3.6 vCPU-hours.", "These runs were for 3 cuts of its faces together."]}}